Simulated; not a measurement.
{"formula": "C12H14MoO3Si", "space_group": "P-1", "property": "effective masses", "method": {"name": "r²SCAN+rVV10 without spin–orbit coupling or phonons, as the bare bands' conductivity masses, averaged over each edge's carriers at 300 K", "program": "The DFT code and BoltzTraP2 26.3.1"}, "notes": ["A carrier's mass is the harmonic mean over directions.", "The distance to the next band is the least at one k-point, among the states within 0.1 eV of the edge.", "A density-of-states mass gives the effective density of states at 300 K, and can lie under the conductivity mass where a band isn't parabolic.", "Values are capped at 50 mₑ. A heavier mass is only rough, and the interpolation's noise can make it far too light.", "Coordinates of k are in the reciprocal axes of the conventional cell.", "The remaining notes are on the crystal's structure and ground state.", "In a crystal of molecules, the gap in r²SCAN+rVV10 was typically 35 to 45% narrower than by G₀W₀ in our tests."], "values": {"electron_mass_mₑ": 5.5, "electron_masses_by_direction_mₑ": {"at 13° from a": 2.6, "at 16° from the normal to the ac plane": 7.5, "at 6° from the normal to the ab plane": 34}, "electron_density_of_states_mass_mₑ": 4.4, "effective_density_of_conduction_states_at_300_K_per_cm3": 2.3e+20, "conduction_bottom_at": "zone-boundary point k = (0.5, 0, 0)", "distance_to_the_next_conduction_band_eV": 0.03, "hole_mass_mₑ": 49, "hole_masses_by_direction_mₑ": {"at 9° from the normal to the ac plane": 24, "at 8° from a": "over 50", "normal to the ab plane": "over 50"}, "hole_density_of_states_mass_mₑ": 21, "effective_density_of_valence_states_at_300_K_per_cm3": 2.4e+21, "valence_top_at": "zone-boundary point k = (0, 0.5, 0)", "distance_to_the_next_valence_band_eV": 0.0}, "structure": {"cell": {"a": 6.272, "b": 6.747, "c": 16.049, "alpha": 83.94, "beta": 78.85, "gamma": 77.02}, "sites": [["Mo", "2i", 0.2511, 0.037, 0.3309], ["H", "2i", 0.048, 0.4289, 0.8585], ["H", "2i", 0.1018, 0.0914, 0.0326], ["H", "2i", 0.1236, 0.9488, 0.8878], ["H", "2i", 0.1463, 0.0884, 0.7257], ["H", "2i", 0.0851, 0.6042, 0.0348], ["H", "2i", 0.079, 0.1677, 0.1364], ["H", "2i", 0.1779, 0.1082, 0.5692], ["H", "2i", 0.1565, 0.7529, 0.4979], ["H", "2i", 0.2275, 0.439, 0.1083], ["H", "2i", 0.3841, 0.3839, 0.9087], ["H", "2i", 0.4009, 0.1192, 0.904], ["H", "2i", 0.4448, 0.361, 0.7494], ["H", "2i", 0.4696, 0.2118, 0.9921], ["H", "2i", 0.477, 0.374, 0.5936], ["Si", "2i", 0.2233, 0.7957, 0.1291], ["C", "2i", 0.0185, 0.1639, 0.6082], ["C", "2i", 0.0012, 0.8464, 0.3019], ["C", "2i", 0.0236, 0.2865, 0.3288], ["C", "2i", 0.0541, 0.0493, 0.1001], ["C", "2i", 0.1104, 0.5832, 0.1009], ["C", "2i", 0.1693, 0.7579, 0.4295], ["C", "2i", 0.2061, 0.776, 0.2487], ["C", "2i", 0.3896, 0.1565, 0.4064], ["C", "2i", 0.3777, 0.6865, 0.3776], ["C", "2i", 0.3947, 0.6949, 0.2889], ["C", "2i", 0.431, 0.1724, 0.2395], ["C", "2i", 0.48, 0.2319, 0.923], ["O", "2i", 0.1202, 0.5716, 0.6735], ["O", "2i", 0.4756, 0.2253, 0.4511], ["O", "2i", 0.4642, 0.7434, 0.8147]], "relaxed_in": "r²SCAN+rVV10", "starting_structure": "a measured one from the Crystallography Open Database"}, "ground_state": {"method": "r²SCAN+rVV10", "program": "dft", "energy_above_hull_meV_per_atom": 300, "magnetic_order": "none"}, "notes_on_the_results": {"notes": ["Holes, whose edge lies at the zone-boundary point k = (0, 0.5, 0): 24.1 mₑ at 9° from the normal to the ac plane, 56 at 8° from a and 790 normal to the ab plane, with a harmonic mean of 49.4. Their density-of-states mass, with all bands and valleys, is 21.0 mₑ. At the edge's own wavevector, the next band lies 0.01 eV lower. Among the states within 0.1 eV of the edge, that vertical distance falls to zero.", "The remaining notes are on the crystal's structure and ground state.", "Its volume ends 9% smaller than in the measured structure from which it began. The calculation leaves out thermal and zero-point expansion."], "on_the_method": {"known_error": "We have no test on crystals of molecules or on bands as narrow as its electrons' and holes', whose masses depend strongly on the functional, and whose real carriers often hop as small polarons."}}, "run_times": {"this_property": ["r²SCAN+rVV10 single point with band energies, 4 runs (62 atoms, 16 k-points): from 12 s (bands at 50 k-points) to 54 s (bands at 320 k-points) on 16 vCPUs, summing to 2.5 min.", "BoltzTraP2, band interpolation and Boltzmann transport (62 atoms, 10 bands, 162 irreducible k-points): 3 s on 4 vCPUs (Intel Xeon).", "Together these used 40 vCPU-minutes."]}}